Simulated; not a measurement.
{"fragment": "Ru", "formula": "Ru", "covered_by": "O*, 18 in the cell, or 13.3 a nm²", "face": "Ru(10-15)", "about": "Part of a network of reactions for the thermal atomic layer deposition of Ru on itself. The slab was cut from the crystal at rev-vdW-DF2's lattice (a = 2.711, c = 4.276 Å), and is 7.2 Å thick, with its lowest 50% of atoms held. It has narrow (0001) terraces, between steps of both close-packed sorts. In rev-vdW-DF2's tests of this slab with Cl, CO and an adatom, a finer k-mesh than the energies' moved an energy of adsorption by up to 0.01 eV (0.6%), a wider cell (where the site was the same) by 0.01 eV (0.6%), and more held layers by 0.13 eV (7.0%), where the percentages are of those energies' mean size.", "method": "Plane-wave PAW DFT in our DFT code. rev-vdW-DF2 made the structures and vibrations, from starts that learned potentials proposed, and r²SCAN+rVV10, optB88-vdW and RPBE are single points on those structures. optB88-vdW is close kin to rev-vdW-DF2, so their agreement shows little. RPBE has no dispersion, so it binds large fragments too weakly, to the slab and to each other. A star marks what is adsorbed. Energies are electronic, with no zero-point energy unless they say so. PET-MAD ran with D3 dispersion. The slab is Ru80, with its lowest 40 atoms held, in a cell of 1.35 nm² by 22.5 Å, with a dipole correction. Its k-mesh is 2×2 shifted for structures and 3×3 for energies, which are extrapolated from a Gaussian smearing of 0.2 eV. Each energy had a search for lower electronic states. rev-vdW-DF2's also tested for a magnet, and the other methods have spin only where it found one. In a bond or a structure the slab's atoms are marked (s) and the layer's (l), and z is from the slab's highest atom under the layer alone. Atoms count as bonded within 1.22 times the sum of their covalent radii plus 0.1 Å, and hollows of different stacking aren't told apart. Wavenumbers are with the slab held still, so by the reduced mass the stretch of a bond to one of its atoms is too low, by up to about half where that atom is much the lighter. The layer is held still too, so the stretch of a heavy atom's bond to one of its light atoms can be several times too low. The layer's copies are spectators, and whatever the equation names is added to them. Every structure has that same count, which stay whole on the slab but are arranged anew, and its energy is taken against the layer alone, as its own search arranged it, which needn't be the lowest way. What is added can squeeze the spectators into the rest of a small cell, which can cost more than on a wide face at this coverage. Only a metal atom that is added, bare or in a complex, may bond to spectators, and not if one of its ligands is their like. Any other bond to one counts as another species, and so as another step. Whether such a layer would form, or last at a process's temperature, isn't tested here.", "the_layer_alone_in_rev-vdW-DF2": {"copies_by_their_bonds": {"O to 3 Ru": 13, "O to 2 Ru": 5}}, "known_errors": ["Against 9 binding energies of H, O and small molecules on Ru, Rh and Ir, derived from measurements, the mean absolute error was 0.33 eV (29% of the mean size) in rev-vdW-DF2, 0.49 (43%) in r²SCAN+rVV10, 0.33 (29%) in optB88-vdW and 0.29 (25%) in RPBE. In rev-vdW-DF2, all of them were too strong. RPBE's error is mostly that of NH₃ and two alkanes, which it binds too weakly or not at all. In rev-vdW-DF2, 7 differences between them of over 0.2 eV (0.61 on average) were 25% off, and 100% had the right sign. So rev-vdW-DF2 missed our pass mark (0.2 eV and 25%, with differences under 50% off and 85% right in sign). Trends between faces are barely tested. No measured case had a halogen, a precursor or a large ligand, or was on Mo or a compound.", "That check is of clean faces. Among spectators only two values were checked, water's binding among O on Ru and CO's barrier to burning among O on Rh (with 0.44 of a layer, against the measured 0.5), and the mean absolute error was 0.18 eV (20% of the mean size) in rev-vdW-DF2, 0.33 (37%) in r²SCAN+rVV10, 0.18 (21%) in optB88-vdW and 0.27 (30%) in RPBE. These are too few for a pass.", "A lower arrangement may exist. A fragment that is no step's reactant has seldom had such a start.", "Of 161 random states and tops on covered faces, a search twice as long from another seed found one lower by over 0.1 eV for 29 (18%), by 1.12 eV at most, and only a higher one for 25. It found one for 1 of the 2 that had none.", "In 14 random cases with no spin in the narrower cells, VASP's r²SCAN+rVV10 gave the saddles' heights over their two ends within 0.008 eV of this program's on average (1.0% of their mean size), and 0.04 eV at worst."], "search": "The learned potential PET-MAD relaxed 64 starts, and then 32 changes to the lowest. Another learned potential relaxed the lowest again. DFT relaxed 2 of the proposed structures.", "reaction": "Ru(solid) → Ru*", "its_energy_eV": {"covered": {"rev-vdW-DF2": 0.74, "r²SCAN+rVV10": 0.79, "optB88-vdW": 0.67, "RPBE": 0.66, "range": "0.13 eV, 18% of their mean size (0.12 eV without RPBE)", "signs": "agree"}, "clean": {"rev-vdW-DF2": 0.42, "r²SCAN+rVV10": 0.42, "optB88-vdW": 0.39, "RPBE": 0.36}}, "rise_from_the_clean_face_eV": {"rev-vdW-DF2": 0.32, "r²SCAN+rVV10": 0.37, "optB88-vdW": 0.28, "RPBE": 0.3, "range": "0.09 eV, 28% of their mean size (0.09 eV without RPBE)", "signs": "agree"}, "in_rev-vdW-DF2": {"bonded": "Ru to 5 Ru; Ru to a spectator's O (×2)", "bonded_on_the_clean_face": "Ru to 5 Ru", "bonds_to_the_slab_Å": {"Ru1–Ru(s)": [2.48, 2.58, 2.62, 2.69, 2.75]}, "bader_charge_e": 0.88, "work_function_eV": {"the_layer_alone": 6.83, "with_it": 6.61}, "wavenumbers_cm-1": "169 198 338", "to_the_nearest_spectators_Å": ["Ru1–O(l) 1.78", "Ru1–O(l) 1.92", "Ru1–O(l) 2.80"], "structure_Å": "Ru1 0.00 0.00 0.53; Ru(s) -0.30 1.19 -1.73; Ru(s) 0.02 -1.47 -1.71; Ru(s) -2.37 -0.36 -0.83; Ru(s) 1.92 1.33 -0.29; Ru(s) 2.21 -1.24 -0.17; O(l) -1.70 0.27 0.99; O(l) 1.76 0.10 1.31; O(l) -0.86 2.52 -0.33"}, "run_times": ["a search for a fragment's layers with the learned potential PET-MAD (112 atoms): 3,385 s on 16 vCPUs (AMD EPYC).", "anneals by molecular dynamics, and relaxations with a learned potential, and not DFT (98 atoms): 121 s on one shared H100.", "relaxations with a learned potential, and not DFT, 2 runs (98 to 99 atoms): 1 s each on one shared H100.", "rev-vdW-DF2 relaxation of a slab in our DFT code, 7 runs (98 to 99 atoms): 94 to 555 s each on 16 vCPUs (AMD EPYC, Intel Xeon).", "rev-vdW-DF2 single point on a slab in our DFT code, with a search for lower electronic states, 3 runs (98 to 99 atoms): 33 to 701 s each on 16 vCPUs (AMD EPYC, Intel Xeon).", "a search for a fragment's poses with the learned potential PET-MAD (81 atoms): 81 s on 16 vCPUs (AMD EPYC).", "a search for a fragment's poses among spectators with the learned potential PET-MAD (99 atoms): 271 s on 16 vCPUs (Intel Xeon).", "r²SCAN+rVV10 single point on a slab in our DFT code, with a search for lower electronic states, 2 runs (98 to 99 atoms): 297 to 345 s each on 16 vCPUs (AMD EPYC, Intel Xeon).", "optB88-vdW single point on a slab in our DFT code, with a search for lower electronic states, 2 runs (98 to 99 atoms): 102 to 114 s each on 16 vCPUs (AMD EPYC, Intel Xeon).", "RPBE single point on a slab in our DFT code, with a search for lower electronic states, 2 runs (98 to 99 atoms): 91 to 202 s each on 16 vCPUs (AMD EPYC, Intel Xeon).", "rev-vdW-DF2 force constants of an adsorbate by finite differences in our DFT code (99 atoms): 133 s on 16 vCPUs (AMD EPYC)."]}